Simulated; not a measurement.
{"material": "amorphous Ge₂₃Si₆Se₇₁", "nominal_atomic_percent": {"Ge": 23.0, "Se": 71.0, "Si": 6.0}, "how_its_cells_were_made": "A learned potential (a NEP) cooled 6 melts of about 100 atoms (starting temperature 1200 K) at 0.7 K/ps, under 0.3 GPa, and another, PET-MAD, annealed them. VASP, in r²SCAN+rVV10 without spin, then relaxed each glass's atoms and volume at 0 K. The melts were cooled under a load, which was chosen to bring six trial glasses near their measured densities. So fast a quench leaves more disorder than a real glass has, and the composition may really crystallise or unmix.", "cell": "Number 5 of 6. One cell's values scatter about the glass's.", "atoms_in_the_cell": {"Ge": 23, "Se": 71, "Si": 6}, "structure": {"method": "A learned potential's quench, last relaxed in r²SCAN+rVV10 by our DFT code.", "cubic_cell_side_angstrom": 14.588, "positions_angstrom": {"Ge": [[10.11, 5.6, 2.27], [10.22, 8.4, 11.44], [1.74, 4.26, 14.37], [5.86, 12.83, 12.54], [12.83, 8.14, 9.16], [5.71, 3.98, 9.95], [5.28, 8.53, 4.18], [11.95, 4.55, 8.34], [3.2, 0.55, 5.19], [1.16, 11.9, 13.87], [3.01, 3.42, 7.75], [9.65, 13.2, 13.25], [14.43, 1.22, 0.72], [11.25, 8.09, 3.39], [4.87, 3.99, 1.62], [0.54, 6.02, 7.25], [8.34, 5.4, 11.79], [13.78, 9.36, 1.17], [2.26, 13.24, 11.41], [11.94, 13.35, 5.95], [8.37, 10.72, 11.05], [8.12, 3.89, 14.55], [6.1, 13.01, 5.81]], "Se": [[10.68, 13.21, 7.96], [13.52, 11.18, 14.27], [1.41, 8.79, 1.75], [10.12, 12.33, 11.13], [0.64, 14.02, 12.96], [2.25, 3.22, 10.01], [5.36, 2.99, 7.81], [7.3, 5.74, 9.73], [8.7, 9.38, 13.0], [4.27, 3.83, 3.92], [3.74, 2.99, 14.39], [0.27, 6.96, 9.43], [0.12, 2.92, 13.45], [12.18, 1.07, 5.52], [13.78, 4.1, 6.88], [5.5, 12.18, 3.65], [6.56, 2.19, 11.35], [14.04, 12.49, 9.63], [13.17, 7.32, 0.19], [1.43, 9.18, 5.52], [11.14, 6.76, 8.26], [2.6, 12.01, 1.18], [9.05, 9.09, 9.46], [4.1, 10.57, 4.63], [7.56, 14.33, 13.34], [13.21, 2.71, 2.43], [3.68, 4.91, 10.77], [9.38, 2.15, 8.84], [9.92, 0.66, 2.59], [6.44, 7.46, 5.99], [12.44, 9.88, 7.59], [8.23, 5.29, 3.69], [7.14, 5.92, 13.78], [9.95, 7.83, 1.41], [1.61, 14.25, 3.65], [11.34, 0.21, 13.72], [1.9, 6.41, 13.33], [1.73, 1.96, 6.4], [4.89, 6.35, 1.3], [6.88, 2.63, 1.46], [11.48, 1.37, 9.5], [5.94, 11.68, 0.04], [1.64, 10.13, 7.68], [10.56, 6.13, 11.93], [2.38, 10.95, 12.03], [4.09, 10.33, 0.5], [14.17, 12.54, 5.86], [12.08, 5.85, 3.56], [7.11, 8.84, 2.74], [9.93, 11.9, 0.64], [6.25, 11.59, 10.55], [4.06, 13.64, 6.86], [4.26, 14.46, 11.86], [1.42, 13.76, 9.24], [2.17, 1.05, 1.78], [12.94, 13.53, 2.42], [8.62, 2.97, 12.21], [1.14, 5.04, 1.94], [7.8, 0.07, 5.81], [7.38, 11.33, 6.93], [3.71, 6.93, 3.26], [10.08, 3.62, 7.14], [12.68, 9.93, 3.21], [12.5, 9.03, 11.36], [10.38, 12.08, 4.7], [9.85, 8.5, 5.25], [12.22, 3.42, 10.43], [14.39, 7.47, 5.54], [5.11, 1.64, 4.27], [2.85, 5.66, 6.95], [10.39, 3.91, 0.64]], "Si": [[12.12, 0.95, 3.26], [0.78, 6.88, 0.66], [14.23, 11.24, 7.72], [8.03, 7.48, 4.35], [11.02, 13.83, 1.21], [9.04, 12.81, 6.39]]}}, "density": {"method": "The volume that VASP's r²SCAN+rVV10 gave after the learned potential's quench.", "known_error": "It was about 4% under the measured density in 32 chalcogenide glasses and films.", "g_per_cm3": 3.98}, "thermal_conductivity": {"method": "Calculated by the harmonic theory of Allen and Feldman, in r²SCAN+rVV10 without spin, by our plane-wave PAW DFT code. That relaxed the cell's atoms again at its volume, to 0.003 eV/Å, and found its force constants by perturbation theory, at 300 eV and Γ. They were interpolated to 4×4×4 wavevectors, with the long-ranged forces of the Born charges. A mode's diffusivity sums its couplings to the others by the heat flux, and we gave that sum's delta function a Gaussian's standard deviation of 0.42 meV, which is four spacings of the lower half of the modes. The modes have Bose–Einstein statistics, and the structure is frozen at every temperature. Anharmonicity, the long free paths of sound waves, any electrons' heat and a film's interfaces are left out.", "known_error": "It usually reads low, and it failed its check on changes. For about 35 chalcogenide glasses and films at room temperature, it gave a median of about 0.75 of the measured value, and 0.6 to 1.15 for eight in ten. Most bulk selenides read about 0.7, as did Ge₂Sb₂Te₅, the best-measured film, while one laboratory's films and two Te-rich glasses mostly read high. It followed the changes among bulk Ge–Ga–Se glasses, but among like tellurides it did worse than assuming none. Other temperatures are unchecked, and many such glasses soften or crystallise below 600 K.", "at_300_k_w_per_m_k": 0.129, "along_x_y_and_z_at_300_k_w_per_m_k": [0.155, 0.13, 0.103], "by_temperature_w_per_m_k": {"100 K": 0.114, "150 K": 0.122, "200 K": 0.126, "250 K": 0.128, "300 K": 0.129, "400 K": 0.131, "500 K": 0.131, "600 K": 0.131}}, "dielectric_response": {"method": "Perturbation theory in r²SCAN+rVV10 by our DFT code, on one shifted k-point, with the ions' part from the harmonic modes at Γ. One soft mode can dominate that part in a cell.", "known_error": "These weren't checked against measurements, and defect levels in a quenched cell's gap can inflate them. In 99 chalcogenide cells the electronic constant was a median 6% above that of a method in VASP, and the static one 9%.", "electronic_dielectric_constant": 5.86, "static_dielectric_constant": 7.7, "mean_born_charges_e": {"Ge": 2.28, "Se": -0.92, "Si": 2.19}}, "run_times": ["r²SCAN+rVV10 relaxation, perturbation theory with a field and Allen–Feldman sums in our DFT code (100 atoms): 1,015 s on 16 vCPUs (AMD EPYC)."]}